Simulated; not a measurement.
{"series": "X• + HCl → X–Cl + H (X is the site's own atom), at the dangling bond that H106 leaves in a stack of SiO₂ on relaxed Si₀.₇₅Ge₀.₂₅(001), and in stacks of the same bonding, by the channel's share of Ge", "what_changes": "the channel's share of Ge", "about": "These values are gathered from the members' own records, and the series may have further members that aren't given here. A pair of members is compared in the methods that have both. The methods disagree on it if two put it in opposite orders, each by more than any stated margin, and it's otherwise too close to tell if one is within that margin. Signs are counted likewise. A percentage is null where the mean size is within the margin. Agreement between methods doesn't show that they're right.", "quantities": [{"quantity": "the reaction energy, in eV", "methods_and_checks": [{"for": ["25%: a dangling bond on Ge, backed by two Si and one Ge, with Si₀.₇₅Ge₀.₂₅"], "about": "Plane-wave PAW DFT, with waves that fade out about a cutoff of 510 eV and end at 561, the one k-point (¼, ¼, ¼) and 0.01 eV of Gaussian smearing. A learned potential proposed each route, and r²SCAN and HSE06 each relaxed its ends and its elastic band, unless a member's note says otherwise. The other hybrids are single points on HSE06's path, and the other functionals on r²SCAN's. Each member has its own lowest route, so the partner atoms can differ, as well as what the series changes. A route has a start and an end. Each is this route's own local minimum, with the reactants or the products side by side, and their lowest form can lie well under it. A site alone was relaxed once from the clean stack's structure, with no search for lower forms. Against 10 measured activation energies of H₂'s reaction with dangling bonds and of the H's loss, with zero-point terms, HSE06 was 0.35 eV off on average (16% of their size). That missed our marks, but beat predicting no change between like cases. The others' mean misses were: HISS 0.36 eV (17%), r²SCAN 0.39 eV (18%). At the Si and Ge of a channel, its barriers counted from H₂ in the gas were on average 0.33 eV too low (21%), and its energies to free an H atom 0.48 eV too high (18%). Some of the measured barriers count from H₂ dissolved in the oxide, which could move that first error by 0.1 eV (6%) either way. Those are all in Si, SiGe, SiC or SiO₂, and no other material's, passivant's or step's energy was checked. On SiO₂ on relaxed Si₀.₇₅Ge₀.₂₅(001): The alloy's order has two planes of pure Si and two of half Ge in turn, which a trend with depth will follow."}, {"for": ["50%: a dangling bond on Ge, backed by two Si and one Ge, with Si₀.₅Ge₀.₅"], "about": "Plane-wave PAW DFT, with waves that fade out about a cutoff of 510 eV and end at 561, the one k-point (¼, ¼, ¼) and 0.01 eV of Gaussian smearing. A learned potential proposed each route, and r²SCAN and HSE06 each relaxed its ends and its elastic band, unless a member's note says otherwise. The other hybrids are single points on HSE06's path, and the other functionals on r²SCAN's. Each member has its own lowest route, so the partner atoms can differ, as well as what the series changes. A route has a start and an end. Each is this route's own local minimum, with the reactants or the products side by side, and their lowest form can lie well under it. A site alone was relaxed once from the clean stack's structure, with no search for lower forms. Against 10 measured activation energies of H₂'s reaction with dangling bonds and of the H's loss, with zero-point terms, HSE06 was 0.35 eV off on average (16% of their size). That missed our marks, but beat predicting no change between like cases. The others' mean misses were: HISS 0.36 eV (17%), r²SCAN 0.39 eV (18%). At the Si and Ge of a channel, its barriers counted from H₂ in the gas were on average 0.33 eV too low (21%), and its energies to free an H atom 0.48 eV too high (18%). Some of the measured barriers count from H₂ dissolved in the oxide, which could move that first error by 0.1 eV (6%) either way. Those are all in Si, SiGe, SiC or SiO₂, and no other material's, passivant's or step's energy was checked."}], "members": [{"member": "25%: a dangling bond on Ge, backed by two Si and one Ge, with Si₀.₇₅Ge₀.₂₅", "note": "In HSE06 and r²SCAN the H that is given off ends bonded to Ge91 and Ge102, and not as a free atom. In HSE06 and r²SCAN the program warned that an end may lie above its minimum, which would make the barrier from it too low. In HSE06 the path from the start has to climb at least 0.87 eV out of a well past the top, which is more than its barrier. So no rate is given that way. In HSE06 the path passes a well of at least 0.87 eV, so it is more than one step, and only one of its tops was climbed. In HSE06 the path dips at least 0.56 eV under its start on that side of the top, so the barrier from that dip is higher. In HSE06 the path dips at least 0.67 eV under its end on that side of the top, so the barrier from that dip is higher. In r²SCAN the path from the start has to climb at least 0.85 eV out of a well past the top, which is more than its barrier. So no rate is given that way. In r²SCAN the path passes a well of at least 0.85 eV, so it is more than one step, and only one of its tops was climbed. In r²SCAN the path dips at least 0.54 eV under its start on that side of the top, so the barrier from that dip is higher. In r²SCAN the path dips at least 0.61 eV under its end on that side of the top, so the barrier from that dip is higher. In r²SCAN another route's end, with the products placed otherwise, lies 0.78 eV under this one's, so the barrier from there is that much higher.", "HSE06": -0.2, "HISS": -0.28, "LC-ωPBE": -0.22, "r²SCAN": -0.27, "r²SCAN+rVV10": -0.24, "RPBE": -0.11}, {"member": "50%: a dangling bond on Ge, backed by two Si and one Ge, with Si₀.₅Ge₀.₅", "note": "In r²SCAN the H that is given off ends bonded to Ge91 and Ge102, and not as a free atom. In r²SCAN the program warned that an end may lie above its minimum, which would make the barrier from it too low. In r²SCAN the path from the start has to climb at least 0.51 eV out of a well past the top, which is more than its barrier. So no rate is given that way. In r²SCAN the path passes a well of at least 0.55 eV, so it is more than one step, and only one of its tops was climbed. In r²SCAN the path dips at least 0.55 eV under its start on that side of the top, so the barrier from that dip is higher. In r²SCAN the path dips at least 0.15 eV under its end on that side of the top, so the barrier from that dip is higher. The hybrids' values are single points on r²SCAN's path. In r²SCAN another route's end, with the products placed otherwise, lies 0.72 eV under this one's, so the barrier from there is that much higher.", "HSE06": -0.26, "HISS": -0.33, "LC-ωPBE": -0.27, "r²SCAN": -0.35, "r²SCAN+rVV10": -0.32, "RPBE": -0.18}], "agreement": {"margin": 0.05, "all methods": {"on_each_member's_sign": {"agree": 2, "disagree": 0}, "on_each_pair's_order": {"agree": 0, "disagree": 0, "too_close_to_tell": 1}}, "HISS against HSE06": {"on_each_member's_sign": {"agree": 2, "disagree": 0}, "on_each_pair's_order": {"agree": 0, "disagree": 0, "too_close_to_tell": 1}, "mean_difference": -0.075, "mean_absolute_difference_as_percent_of_the_mean_size": 32.6, "mean_absolute_difference_in_changes_between_members_as_percent_of_their_mean_size": 16.7}, "LC-ωPBE against HSE06": {"on_each_member's_sign": {"agree": 2, "disagree": 0}, "on_each_pair's_order": {"agree": 0, "disagree": 0, "too_close_to_tell": 1}, "mean_difference": -0.015, "mean_absolute_difference_as_percent_of_the_mean_size": 6.5, "mean_absolute_difference_in_changes_between_members_as_percent_of_their_mean_size": 16.7}, "r²SCAN against HSE06": {"on_each_member's_sign": {"agree": 2, "disagree": 0}, "on_each_pair's_order": {"agree": 1, "disagree": 0}, "mean_difference": -0.08, "mean_absolute_difference_as_percent_of_the_mean_size": 34.8, "mean_absolute_difference_in_changes_between_members_as_percent_of_their_mean_size": 33.3}, "r²SCAN+rVV10 against HSE06": {"on_each_member's_sign": {"agree": 2, "disagree": 0}, "on_each_pair's_order": {"agree": 1, "disagree": 0}, "mean_difference": -0.05, "mean_absolute_difference_as_percent_of_the_mean_size": 21.7, "mean_absolute_difference_in_changes_between_members_as_percent_of_their_mean_size": 33.3}, "RPBE against HSE06": {"on_each_member's_sign": {"agree": 2, "disagree": 0}, "on_each_pair's_order": {"agree": 1, "disagree": 0}, "mean_difference": 0.085, "mean_absolute_difference_as_percent_of_the_mean_size": 37.0, "mean_absolute_difference_in_changes_between_members_as_percent_of_their_mean_size": 16.7}}}, {"quantity": "the reaction energy between the separated reactants and products, in eV", "methods_and_checks": [{"for": ["25%: a dangling bond on Ge, backed by two Si and one Ge, with Si₀.₇₅Ge₀.₂₅"], "about": "Plane-wave PAW DFT, with waves that fade out about a cutoff of 510 eV and end at 561, the one k-point (¼, ¼, ¼) and 0.01 eV of Gaussian smearing. A learned potential proposed each route, and r²SCAN and HSE06 each relaxed its ends and its elastic band, unless a member's note says otherwise. The other hybrids are single points on HSE06's path, and the other functionals on r²SCAN's. Each member has its own lowest route, so the partner atoms can differ, as well as what the series changes. A route has a start and an end. Each is this route's own local minimum, with the reactants or the products side by side, and their lowest form can lie well under it. A site alone was relaxed once from the clean stack's structure, with no search for lower forms. Against 10 measured activation energies of H₂'s reaction with dangling bonds and of the H's loss, with zero-point terms, HSE06 was 0.35 eV off on average (16% of their size). That missed our marks, but beat predicting no change between like cases. The others' mean misses were: HISS 0.36 eV (17%), r²SCAN 0.39 eV (18%). At the Si and Ge of a channel, its barriers counted from H₂ in the gas were on average 0.33 eV too low (21%), and its energies to free an H atom 0.48 eV too high (18%). Some of the measured barriers count from H₂ dissolved in the oxide, which could move that first error by 0.1 eV (6%) either way. Those are all in Si, SiGe, SiC or SiO₂, and no other material's, passivant's or step's energy was checked. On SiO₂ on relaxed Si₀.₇₅Ge₀.₂₅(001): The alloy's order has two planes of pure Si and two of half Ge in turn, which a trend with depth will follow."}, {"for": ["50%: a dangling bond on Ge, backed by two Si and one Ge, with Si₀.₅Ge₀.₅"], "about": "Plane-wave PAW DFT, with waves that fade out about a cutoff of 510 eV and end at 561, the one k-point (¼, ¼, ¼) and 0.01 eV of Gaussian smearing. A learned potential proposed each route, and r²SCAN and HSE06 each relaxed its ends and its elastic band, unless a member's note says otherwise. The other hybrids are single points on HSE06's path, and the other functionals on r²SCAN's. Each member has its own lowest route, so the partner atoms can differ, as well as what the series changes. A route has a start and an end. Each is this route's own local minimum, with the reactants or the products side by side, and their lowest form can lie well under it. A site alone was relaxed once from the clean stack's structure, with no search for lower forms. Against 10 measured activation energies of H₂'s reaction with dangling bonds and of the H's loss, with zero-point terms, HSE06 was 0.35 eV off on average (16% of their size). That missed our marks, but beat predicting no change between like cases. The others' mean misses were: HISS 0.36 eV (17%), r²SCAN 0.39 eV (18%). At the Si and Ge of a channel, its barriers counted from H₂ in the gas were on average 0.33 eV too low (21%), and its energies to free an H atom 0.48 eV too high (18%). Some of the measured barriers count from H₂ dissolved in the oxide, which could move that first error by 0.1 eV (6%) either way. Those are all in Si, SiGe, SiC or SiO₂, and no other material's, passivant's or step's energy was checked."}], "members": [{"member": "25%: a dangling bond on Ge, backed by two Si and one Ge, with Si₀.₇₅Ge₀.₂₅", "note": "In HSE06 and r²SCAN the H that is given off ends bonded to Ge91 and Ge102, and not as a free atom. In HSE06 and r²SCAN the program warned that an end may lie above its minimum, which would make the barrier from it too low. In HSE06 the path from the start has to climb at least 0.87 eV out of a well past the top, which is more than its barrier. So no rate is given that way. In HSE06 the path passes a well of at least 0.87 eV, so it is more than one step, and only one of its tops was climbed. In HSE06 the path dips at least 0.56 eV under its start on that side of the top, so the barrier from that dip is higher. In HSE06 the path dips at least 0.67 eV under its end on that side of the top, so the barrier from that dip is higher. In r²SCAN the path from the start has to climb at least 0.85 eV out of a well past the top, which is more than its barrier. So no rate is given that way. In r²SCAN the path passes a well of at least 0.85 eV, so it is more than one step, and only one of its tops was climbed. In r²SCAN the path dips at least 0.54 eV under its start on that side of the top, so the barrier from that dip is higher. In r²SCAN the path dips at least 0.61 eV under its end on that side of the top, so the barrier from that dip is higher. In r²SCAN another route's end, with the products placed otherwise, lies 0.78 eV under this one's, so the barrier from there is that much higher.", "HSE06": 1.27, "HISS": 1.14, "LC-ωPBE": 1.13, "r²SCAN": 1.16, "r²SCAN+rVV10": 0.93, "RPBE": 1.81}, {"member": "50%: a dangling bond on Ge, backed by two Si and one Ge, with Si₀.₅Ge₀.₅", "note": "In r²SCAN the H that is given off ends bonded to Ge91 and Ge102, and not as a free atom. In r²SCAN the program warned that an end may lie above its minimum, which would make the barrier from it too low. In r²SCAN the path from the start has to climb at least 0.51 eV out of a well past the top, which is more than its barrier. So no rate is given that way. In r²SCAN the path passes a well of at least 0.55 eV, so it is more than one step, and only one of its tops was climbed. In r²SCAN the path dips at least 0.55 eV under its start on that side of the top, so the barrier from that dip is higher. In r²SCAN the path dips at least 0.15 eV under its end on that side of the top, so the barrier from that dip is higher. The hybrids' values are single points on r²SCAN's path. In r²SCAN another route's end, with the products placed otherwise, lies 0.72 eV under this one's, so the barrier from there is that much higher.", "HSE06": 1.21, "HISS": 1.08, "LC-ωPBE": 1.06, "r²SCAN": 1.09, "r²SCAN+rVV10": 0.86, "RPBE": 1.73}], "agreement": {"margin": 0.05, "all methods": {"on_each_member's_sign": {"agree": 2, "disagree": 0}, "on_each_pair's_order": {"agree": 1, "disagree": 0}}, "HISS against HSE06": {"on_each_member's_sign": {"agree": 2, "disagree": 0}, "on_each_pair's_order": {"agree": 1, "disagree": 0}, "mean_difference": -0.13, "mean_absolute_difference_as_percent_of_the_mean_size": 10.5, "mean_absolute_difference_in_changes_between_members_as_percent_of_their_mean_size": 0.0}, "LC-ωPBE against HSE06": {"on_each_member's_sign": {"agree": 2, "disagree": 0}, "on_each_pair's_order": {"agree": 1, "disagree": 0}, "mean_difference": -0.145, "mean_absolute_difference_as_percent_of_the_mean_size": 11.7, "mean_absolute_difference_in_changes_between_members_as_percent_of_their_mean_size": 16.7}, "r²SCAN against HSE06": {"on_each_member's_sign": {"agree": 2, "disagree": 0}, "on_each_pair's_order": {"agree": 1, "disagree": 0}, "mean_difference": -0.115, "mean_absolute_difference_as_percent_of_the_mean_size": 9.3, "mean_absolute_difference_in_changes_between_members_as_percent_of_their_mean_size": 16.7}, "r²SCAN+rVV10 against HSE06": {"on_each_member's_sign": {"agree": 2, "disagree": 0}, "on_each_pair's_order": {"agree": 1, "disagree": 0}, "mean_difference": -0.345, "mean_absolute_difference_as_percent_of_the_mean_size": 27.8, "mean_absolute_difference_in_changes_between_members_as_percent_of_their_mean_size": 16.7}, "RPBE against HSE06": {"on_each_member's_sign": {"agree": 2, "disagree": 0}, "on_each_pair's_order": {"agree": 1, "disagree": 0}, "mean_difference": 0.53, "mean_absolute_difference_as_percent_of_the_mean_size": 42.7, "mean_absolute_difference_in_changes_between_members_as_percent_of_their_mean_size": 33.3}}}]}